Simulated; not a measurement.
{"fragment": "CH3CH2CH2C", "formula": "C4H7", "face": "Ru(0001)", "about": "Part of a network of reactions for the thermal atomic layer deposition of Ru on itself. The slab was cut from the crystal at rev-vdW-DF2's lattice (a = 2.711, c = 4.276 Å), and is 6.4 Å thick, with its lowest 50% of atoms held. In rev-vdW-DF2's tests of this slab with Cl, CO and an adatom, a finer k-mesh than the energies' moved an energy of adsorption by up to 0.01 eV (0.5%), a wider cell (where the site was the same) by 0.01 eV (0.6%), and more held layers by 0.07 eV (3.3%), where the percentages are of those energies' mean size.", "method": "Plane-wave PAW DFT. rev-vdW-DF2 made the structures and vibrations, from starts that learned potentials proposed, and r²SCAN+rVV10, optB88-vdW and RPBE are single points on those structures. optB88-vdW is close kin to rev-vdW-DF2, so their agreement shows little, and RPBE has no dispersion, so it binds large fragments too weakly. A star marks what is adsorbed. Each fragment is alone in its cell on a clean face, where a film that grows is crowded and rough. Energies are electronic, with no zero-point energy unless they say so. The slab is Ru64, with its lowest 32 atoms held, in a cell of 1.02 nm² by 25 Å, with a dipole correction. Its k-mesh is 2×2 shifted for structures and 3×3 shifted for energies, which are extrapolated from a Gaussian smearing of 0.2 eV. Each energy had a search for lower electronic states. rev-vdW-DF2's also tested for a magnet, and the other methods have spin only where it found one. Free molecules and solids were relaxed in rev-vdW-DF2 too, in cells and meshes of their own, and each method has one cutoff for them and the slab. Atoms count as bonded within 1.22 times the sum of their covalent radii plus 0.1 Å, and hollows of different stacking aren't told apart. Wavenumbers are with the slab held still, so by the reduced mass the stretch of a bond to one of its atoms is too low, by up to about half where that atom is much the lighter.", "search": "The learned potential PET-MAD relaxed 56 starts, which were made by docking it at random sites. It then tried 32 changes to the lowest. Another learned potential relaxed 96 more starts. DFT relaxed 5 of the proposed structures.", "known_errors": ["Against 9 binding energies of H, O and small molecules on Ru, Rh and Ir, derived from measurements, the mean absolute error was 0.33 eV (29% of the mean size) in rev-vdW-DF2, 0.49 (43%) in r²SCAN+rVV10, 0.33 (29%) in optB88-vdW and 0.29 (25%) in RPBE. In rev-vdW-DF2, all of them were too strong. RPBE's error is mostly that of NH₃ and two alkanes, which it binds too weakly or not at all. In rev-vdW-DF2, 7 differences between them of over 0.2 eV (0.61 on average) were 25% off, and 100% had the right sign. So rev-vdW-DF2 missed our pass mark (0.2 eV and 25%, with differences under 50% off and 85% right in sign). Trends between faces are barely tested. No measured case had a halogen, a precursor or a large ligand, or was on Mo or a compound.", "A random 75 early fragments were searched again, about three times as hard and from another seed. In rev-vdW-DF2 that found a state over 0.1 eV lower (3% of a mean formation energy) in 6 of them, by at most 0.8 eV. The larger ones among them had had about 50 to 65 starts on PET-MAD, where later ones have 112."], "first_starts_that_became_something_else_on_PET-MAD": {"CH3CH2CHC* + H*": 1}, "formation_energy_eV": {"reaction": "4 CH4(g) → CH3CH2CH2C* + 4.5 H2(g)", "rev-vdW-DF2": 1.89, "r²SCAN+rVV10": 2.1, "optB88-vdW": 1.9, "RPBE": 3.25, "range": "1.36 eV, 60% of their mean size (0.21 eV without RPBE)", "signs": "agree"}, "in_rev-vdW-DF2": {"bonded": "C to 3 Ru", "bonds_to_the_slab_Å": {"C1–Ru(s)": [2.02, 2.03, 2.04]}, "own_bonds_Å": {"C1–C2": 1.51, "C2–C5": 1.54, "C5–C8": 1.52}, "bader_charge_e": -0.42, "bader_charges_e": {"C1": -0.53, "C2": 0.04, "C5": 0.05, "C8": 0.02}, "work_function_eV": {"clean": 5.3, "with_it": 4.69}, "d_band_centre_of_the_bonded_atoms_when_clean_eV": -1.46, "largest_move_of_a_slab_atom_Å": 0.11, "wavenumbers_cm-1": "53 78 102 138 167 242 356 371 410 536 732 811 851 977 1025 1044 1056 1182 1214 1279 1311 1333 1376 1389 1417 1425 2753 2894 2911 2931 2951 2967 3016", "poses_and_their_eV_above_it_on_the_structures_mesh": [["C to 3 Ru", 0.0], ["C to 3 Ru", 0.02]], "structure_Å": "C1 0.00 0.00 1.26; C2 0.03 -0.01 2.77; H3 0.59 0.88 3.12; H4 0.61 -0.89 3.09; C5 -1.35 -0.05 3.45; H6 -1.19 -0.28 4.51; H7 -1.94 -0.88 3.03; C8 -2.14 1.25 3.34; H9 -1.58 2.11 3.73; H10 -3.11 1.18 3.86; H11 -2.39 1.49 2.28; Ru(s) -1.41 -0.84 0.07; Ru(s) 0.02 1.64 0.07; Ru(s) 1.43 -0.83 0.07"}, "run_times": ["a search for a fragment's poses with the learned potential PET-MAD (75 atoms): 192 s on 16 vCPUs (AMD EPYC).", "relaxations with a learned potential, and not DFT (75 atoms): 16 s on one shared H100.", "rev-vdW-DF2 relaxation of a slab, 6 runs (64 to 75 atoms): 29 to 168 s each on 16 vCPUs (AMD EPYC).", "rev-vdW-DF2 single point on a slab, with a search for lower electronic states, 3 runs (64 to 75 atoms): 18 to 319 s each on 16 vCPUs (AMD EPYC).", "r²SCAN+rVV10 single point on a slab, with a search for lower electronic states, 2 runs (64 to 75 atoms): 115 to 133 s each on 16 vCPUs (AMD EPYC).", "optB88-vdW single point on a slab, with a search for lower electronic states, 2 runs (64 to 75 atoms): 35 to 45 s each on 16 vCPUs (AMD EPYC).", "RPBE single point on a slab, with a search for lower electronic states, 2 runs (64 to 75 atoms): 31 to 34 s each on 16 vCPUs (AMD EPYC).", "rev-vdW-DF2 force constants of an adsorbate by finite differences in the DFT code, 2 runs (75 atoms): 410 to 468 s each on 16 vCPUs (AMD EPYC)."]}